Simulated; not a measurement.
{"formula": "NaLiFe2P2", "space_group": "P4mm", "property": "relaxed structure and formation energy", "method": {"name": "r²SCAN", "program": "dft", "known_error": "On magnetic metals in our tests, it missed measured formation enthalpies by 0.08 eV per atom and volumes by 2% on average. Its competing phases and elements may have used any of our builds. Put on one zero, their energies agreed within 0.13 meV per atom in nine of ten, but about one magnetic run in fifty ended in another state."}, "notes": ["A learned potential took the relaxation's first steps, and DFT finished it. No distortion of lower symmetry was looked for, except any that an order of spins or orbitals brings, so the crystal may be unstable against one.", "The hull is built from a list of measured and predicted phases of these elements, in the same method. Most of those were relaxed by a learned potential and then loosely by DFT, which in a few left the potential's cell as it was.", "In our tests the cohesive energies of 22 transition metals missed by 0.4 eV per atom on average, and a compound carries its elements' errors in proportion.", "The states at the Fermi level are averaged over about 0.1 eV.", "A label such as P1 counts that element's sites, in the structure's order.", "Our list of phases has no other structure of this formula, so none was compared.", "r²SCAN puts the magnetic metals Cr, Fe and Co too low in energy beside many of their compounds, so one that has been made can seem unstable, most of all where that element is among its competing phases. In our tests, the formation energies of CoSb, Co₂P, Zr₂Co, HfCo₂, FeGe, FeSi and Cr₃Si lay about 0.1 to 0.2 eV per atom above measured ones, but those of Pt's alloys with Cr or Fe (CrPt₃, FePt, FePt₃ and Fe₃Pt) lay about as far below.", "In square sheets of Fe in tetrahedra, r²SCAN gives moments that are too large, and often a gap. Real crystals with such sheets are mostly metals, with smaller moments or, as in FeSe and LiFeAs, no magnetic order.", "r²SCAN can give a metal moments that are too large, or that the real one lacks, and can choose the wrong order."], "caution": "Some of these results are doubtful; see the notes after them.", "values": {"formation_energy_eV_per_atom": -0.524, "energy_above_hull_meV_per_atom": 19, "cohesive_energy_eV_per_atom": 3.65, "band_gap_eV": 0.0, "states_at_fermi_level_per_eV_per_atom": 0.08, "unenhanced_sommerfeld_coefficient_mJ_per_K2_per_mol_of_atoms": 0.18, "density_g_per_cm3": 3.55, "volume_Å3_per_atom": 15.88, "magnetic_order": "antiferromagnetic", "kind_of_order_is_decided_in_this_method": true, "net_moment_μB_per_formula_unit": 0.0, "dimensions_of_bonding": 3, "is_polar": true, "nearest_neighbours_Å": {"Fe–P": 2.32, "Na–P": 2.8, "Li–P": 2.81}, "neighbours": {"Na": "5 P (1 at 2.80 and 4 at 2.92 Å) [NaP₅ square pyramid]", "Li": "5 P (4 at 2.81 and 1 at 3.13 Å) and 4 Fe at 2.81 Å [1 more P at 3.37 Å]", "Fe": "4 P at 2.32 Å, 4 Fe at 2.71 Å and 2 Li at 2.81 Å [FeP₄ tetrahedron]", "P1": "4 Fe at 2.32 Å, 1 Na at 2.80 Å and 4 Li at 2.81 Å", "P2": "4 Fe at 2.32 Å, 4 Na at 2.92 Å and 1 Li at 3.13 Å"}, "shortest_distances_of_other_pairs_Å": {"Na–Fe": 3.07, "Na–Li": 3.39, "Na–Na": 3.83, "Li–Li": 3.83}, "lowest_mixture_of_other_formulas": [{"formula": "LiFeP", "space_group": "P4/nmm", "share_of_atoms": 0.5, "formation_energy_eV_per_atom": -0.599, "structure_is_from": "the Materials Project"}, {"formula": "NaFeP", "space_group": "P4/nmm", "share_of_atoms": 0.5, "formation_energy_eV_per_atom": -0.487, "structure_is_by_analogy": true}], "energy_above_that_mixture_meV_per_atom": 19}, "structure": {"cell": {"a": 3.826, "c": 6.508}, "sites": [["Na", "1a", 0, 0, 0], ["Li", "1b", 0.5, 0.5, 0.3141], ["Fe", "2c", 0.5, 0, 0.6311], ["P", "1a", 0, 0, 0.4305], ["P", "1b", 0.5, 0.5, 0.8326]], "relaxed_in": "r²SCAN", "before_relaxation": {"source": "a calculated one from the Open Quantum Materials Database", "space_group": "P4mm", "cell": {"a": 3.727, "c": 6.435}, "sites": [["Na", "1a", 0, 0, 0], ["Li", "1b", 0.5, 0.5, 0.3214], ["Fe", "2c", 0.5, 0, 0.6263], ["P", "1a", 0, 0, 0.4431], ["P", "1b", 0.5, 0.5, 0.8107]]}}, "notes_on_the_results": {"notes": ["Through its 5 P, Na shares edges with 4 Na, 4 Li and 4 Fe, and corners with 4 Na (Na–P–Na 136°) and 12 Fe. Through its 5 P, Li shares edges with 4 Na, 4 Li and 4 Fe, and corners with 4 Li (Li–P–Li 149°) and 12 Fe. Through its 4 P, Fe shares edges with 2 Na, 2 Li and 4 Fe, and corners with 6 Na, 6 Li and 4 Fe (Fe–P–Fe 111°).", "The formation energy is relative to bcc Na, bcc Li, ferromagnetic bcc Fe and black P (measured enthalpies usually start from red P or else from white P, which lies higher).", "In its magnetic order, a distortion strains the crystal by up to 1.4%, which is averaged out in the structure that is given.", "It has no gap, as the valence and conduction bands overlap, by at least 0.21 eV."]}, "run_times": {"relaxation_and_ground_state": ["The learned potential PET-OMat, first guess at the structure, which DFT may not use (6 atoms): 10 s on 4 vCPUs (AMD EPYC).", "r²SCAN single point, 20 runs: from 8 s (6 atoms, 512 k-points, light settings) to 50 s (12 atoms, 256 k-points, spin-polarised, light settings) on 4 vCPUs (Intel Xeon), summing to 7.4 min.", "r²SCAN single point, 11 runs (spin-polarised): from 8 s (12 atoms, 250 k-points, light settings) to 25 s (12 atoms, 512 k-points) on 16 vCPUs (Intel Xeon), summing to 3.0 min.", "r²SCAN relaxation, 2 runs (6 atoms, 392 k-points, spin-polarised, 6 steps): 23 to 42 s each on 4 vCPUs (Intel Xeon).", "r²SCAN relaxation, 5 runs (spin-polarised): from 13 s (12 atoms, 200 k-points, 6 steps) to 23 s (12 atoms, 192 k-points, 7 steps) on 16 vCPUs, summing to 89 s.", "r²SCAN single point, 2 runs (6 atoms, spin-polarised, light settings): 43 s (392 k-points) and 60 s (400 k-points) on 4 vCPUs (Intel Xeon).", "r²SCAN single point with band energies, 3 runs (12 atoms, 512 k-points, spin-polarised): from 32 s (bands at 25 k-points) to 2.1 min (bands at 631 k-points) on 16 vCPUs (Intel Xeon), summing to 3.4 min.", "Together these used 2.8 vCPU-hours."]}}